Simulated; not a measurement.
{"material": "amorphous SiO₂/largely crystalline HfO₂ with an oxide layer of 50% Nd and 50% P", "family": "dipole layers between amorphous silica and largely crystalline hafnia", "design": {"dopant": "Nd", "codopant": "P", "share": 50}, "added_cations_1e14_per_cm2": {"Nd": 3.63, "P": 3.63}, "method": "Learned potentials made this structure. NEP89 quenched the two films, and PET-MAD relaxed them, and then, with every mass set to 25 u, melted the middle of the stack at 5000 K, held it at 3200 K for 4.5 ps, cooled it to 1400 K in 9 ps and then to 100 K, and relaxed it. r²SCAN in our DFT code at 500 eV (PAW, Γ point, dipole correction) then relaxed it for up to 12 steps, towards 0.12 eV/Å. Atoms tagged 0 stayed where the potentials put them, and those tagged 2 moved as one body. The undoped stacks' and crystalline oxides' values were calculated beforehand in our DFT code, with the same PAW files. A threshold shift is the vacuum step of a blank, which is the same stack with a layer of HfO₂, less this stack's. The learned potential is poor for open 4f shells, so it melted La in place of Nd, and only the DFT relaxation tells the two apart. There Nd is trivalent, with its 4f electrons held in the core, so their levels are left out of the gap. In trials with P alone, no chain of bonds joined the silica to the hafnia in 3 of 16 cells. The shift of such a cell is that of two separate faces with the oxide between them, and not of a bonded gate stack.", "check_against_measurements": "This method missed its check: for six elements, differences between mean shifts were 0.32 V off, where 0.25 was allowed and predicting no change gives 0.44. That supports a large change's direction, and not its size. The other quantities are unchecked. No measured shift was compared for Nd. No measured shift was compared for P.", "limits": "There is no silicon channel, gate metal or fixed charge, and the layer was put at the interface by hand. The potentials have no explicit long-range electrostatics. PET-MAD's energies favour large dipoles more than r²SCAN's do, so it probably exaggerates differences between layers. The slab's free faces can set its gap. The melt's height is fixed by an assumed volume for each oxide, which the added thickness mostly repeats.", "note": "This is one small glass. Its step scatters from glass to glass by 0.6 to 1.2 V, depending on the layer, so only the mean of many is a prediction. A state's shares are as our DFT code divides it among the atoms, and another division would give other shares.", "caution": "Some of these results are doubtful; see the notes after them.", "zero_of_the_shifts": "The blank only adds HfO₂ to HfO₂, which should shift nothing, yet its vacuum step lies 0.26 ± 0.05 V from that of the stack with no layer, for an unknown cause. So the zero of these shifts is unsure by about that much, and those from the blank were mostly more negative than the measured ones.", "threshold_shift_of_all_cells_V": {"mean": -0.519, "standard_error": 0.081, "cells": 128, "mean_from_the_stack_with_no_layer": -0.254}, "r2SCAN": {"vacuum_step_hafnia_less_silica_eV": -1.509, "slab_gap_eV": 4.322, "highest_filled_state_shares": {"Si": 0.0, "O": 0.95, "Hf": 0.04, "Nd": 0.0, "P": 0.0}, "lowest_empty_state_shares": {"Si": 0.0, "O": 0.43, "Hf": 0.39, "Nd": 0.18, "P": 0.0}, "threshold_shift_V": -0.424, "largest_force_left_eV_per_angstrom": 0.054, "dopants": {"Nd": {"effective_coordination_number": 5.46, "oxygen_bond_angstrom": 2.407, "share_of_its_oxygens_on_Si": 0.32, "share_of_its_oxygens_on_Hf": 0.64}, "P": {"effective_coordination_number": 3.96, "oxygen_bond_angstrom": 1.543, "share_of_its_oxygens_on_Si": 0.0, "share_of_its_oxygens_on_Hf": 0.75}}, "Si_O_Si_bridges": 44, "oxygens_on_one_Si": 8, "O_O_bonds": 0}, "structure_from_the_learned_potentials": {"cell_angstrom": [10.5, 10.5, 30.0], "elements": "Si O O O O Si Si O O O Si O Si O O Si Si O Si Si O O O O O O O Si O O Si O O O O O O O Si O Si Si O O Si O Si O O O O Si O O O O Si O O O Si O O Si O O Si O O Si Si Si O Hf Hf O O O O O O O O Hf O Hf O O O O O Hf O Hf O Hf O O O O O Hf Hf O O Hf Hf O O O O O Hf Hf O O O O Hf Hf O O O O Hf Hf O O O O Hf Hf O O Hf Hf O Hf Hf O O O Hf O O Nd P O O Nd O O O P O Nd O O P O O O Nd P O O O O", "tags": "000001011011011100101010101100101100001101100101011011011110000110100100221222121111112221212121122121112212111222111122122112111222222112212211111111111111111111111111", "positions_angstrom": [[2.89, 8.423, 5.887], [7.888, 6.806, 6.235], [8.286, 2.009, 7.213], [9.665, 8.575, 5.739], [4.387, 8.602, 5.311], [9.456, 10.336, 12.203], [6.776, 9.222, 8.768], [4.236, 3.397, 9.888], [0.587, 4.18, 13.153], [8.072, 8.752, 7.904], [9.202, 9.987, 15.08], [10.408, 5.202, 10.636], [1.938, 3.24, 6.954], [7.296, 0.044, 9.533], [8.438, 6.186, 13.014], [8.942, 5.609, 10.067], [1.843, 8.073, 8.428], [3.144, 2.26, 6.474], [8.188, 7.486, 12.084], [1.388, 6.0, 6.429], [6.255, 2.103, 10.656], [4.971, 0.527, 5.722], [1.715, 8.804, 12.682], [1.742, 9.541, 5.53], [7.887, 4.68, 10.979], [8.966, 5.626, 8.423], [8.589, 7.124, 10.545], [7.673, 4.776, 12.626], [0.643, 9.047, 7.887], [0.4, 2.81, 6.65], [0.479, 1.363, 10.196], [2.182, 4.626, 6.191], [4.064, 8.277, 11.566], [2.602, 0.856, 13.533], [7.006, 9.18, 5.476], [5.868, 2.868, 6.166], [1.496, 6.551, 7.96], [10.315, 5.756, 6.131], [2.485, 7.887, 11.577], [6.072, 8.267, 9.852], [8.16, 8.385, 6.31], [6.881, 0.669, 10.969], [8.2, 0.778, 11.872], [10.125, 0.452, 6.259], [8.85, 5.644, 6.8], [2.114, 1.518, 10.102], [0.329, 9.528, 6.349], [1.984, 8.153, 10.028], [4.987, 1.571, 8.225], [10.423, 2.645, 11.026], [2.463, 6.372, 12.076], [9.874, 1.693, 7.231], [0.086, 0.061, 11.082], [5.788, 10.209, 11.657], [2.157, 7.042, 5.451], [6.608, 7.79, 12.29], [5.58, 8.625, 11.365], [2.178, 3.909, 11.18], [9.078, 8.789, 12.415], [5.635, 9.435, 7.641], [4.702, 1.822, 6.633], [6.578, 3.609, 8.527], [3.113, 8.473, 7.504], [0.582, 4.055, 11.568], [10.464, 9.032, 15.483], [1.97, 3.516, 8.539], [2.67, 3.049, 9.907], [10.328, 1.296, 8.716], [8.047, 4.34, 6.336], [5.545, 2.656, 9.323], [7.188, 3.207, 7.058], [5.518, 9.542, 6.028], [3.478, 2.157, 22.861], [10.478, 0.686, 24.254], [0.107, 4.603, 20.521], [6.974, 2.156, 22.865], [5.223, 4.644, 24.631], [5.229, 7.085, 24.682], [5.045, 5.831, 20.383], [5.23, 9.893, 24.627], [8.673, 8.919, 20.936], [1.49, 0.538, 16.021], [7.468, 6.22, 19.673], [1.587, 7.42, 19.633], [1.194, 5.077, 18.556], [5.319, 7.404, 19.103], [10.475, 4.684, 22.674], [10.472, 7.408, 22.868], [10.483, 9.935, 22.67], [6.655, 1.195, 14.298], [1.73, 9.89, 24.625], [6.627, 3.059, 14.715], [3.475, 4.685, 22.675], [3.529, 4.527, 20.56], [10.476, 2.159, 22.868], [6.885, 4.51, 20.53], [7.788, 9.293, 14.961], [3.476, 7.405, 22.871], [8.724, 4.644, 24.629], [5.369, 8.671, 20.831], [6.98, 7.404, 22.862], [0.297, 10.18, 17.441], [1.707, 9.687, 14.454], [6.15, 4.665, 13.215], [1.73, 1.832, 24.677], [3.479, 0.686, 24.252], [6.045, 10.206, 15.424], [8.722, 7.088, 24.689], [0.916, 2.898, 17.255], [7.982, 2.922, 16.193], [8.725, 3.737, 21.054], [3.482, 9.93, 22.67], [6.976, 5.938, 24.258], [8.724, 3.274, 23.156], [3.382, 7.58, 18.868], [5.059, 8.417, 16.684], [4.71, 8.982, 14.367], [6.468, 0.629, 17.126], [6.975, 0.688, 24.256], [8.726, 8.524, 23.153], [1.539, 8.821, 20.963], [1.724, 4.64, 24.63], [8.73, 9.897, 24.621], [5.208, 3.406, 21.076], [7.916, 1.665, 17.898], [1.725, 8.521, 23.153], [9.595, 0.642, 18.776], [7.055, 8.708, 18.843], [2.012, 5.837, 20.802], [5.224, 1.837, 24.684], [5.225, 3.276, 23.156], [5.229, 8.522, 23.155], [1.72, 7.083, 24.683], [6.976, 9.934, 22.673], [10.471, 5.936, 24.259], [6.912, 9.916, 20.527], [1.783, 0.288, 18.675], [1.727, 3.274, 23.154], [3.473, 5.936, 24.261], [10.127, 6.498, 20.225], [8.724, 1.837, 24.683], [6.977, 4.682, 22.674], [8.781, 7.694, 19.381], [8.307, 3.57, 13.545], [6.571, 3.636, 18.562], [10.258, 2.992, 14.916], [4.186, 8.008, 15.466], [4.06, 3.872, 18.524], [2.57, 2.91, 15.027], [2.987, 1.826, 17.353], [0.018, 8.358, 18.4], [10.211, 4.869, 16.435], [1.684, 3.23, 20.919], [0.24, 4.222, 17.691], [7.108, 1.164, 19.723], [0.63, 0.523, 20.645], [4.502, 2.647, 13.542], [5.289, 3.641, 16.353], [3.461, 1.847, 14.326], [9.224, 0.591, 16.295], [5.52, 5.781, 17.704], [9.923, 0.274, 13.744], [3.604, 4.997, 13.346], [5.383, 4.277, 17.75], [9.666, 3.799, 18.747], [2.691, 8.44, 15.668], [4.198, 6.554, 15.035], [4.193, 1.027, 15.448]]}, "structure_after_r2SCAN": {"cell_angstrom": [10.5, 10.5, 30.0], "elements": "Si O O O O Si Si O O O Si O Si O O Si Si O Si Si O O O O O O O Si O O Si O O O O O O O Si O Si Si O O Si O Si O O O O Si O O O O Si O O O Si O O Si O O Si O O Si Si Si O Hf Hf O O O O O O O O Hf O Hf O O O O O Hf O Hf O Hf O O O O O Hf Hf O O Hf Hf O O O O O Hf Hf O O O O Hf Hf O O O O Hf Hf O O O O Hf Hf O O Hf Hf O Hf Hf O O O Hf O O Nd P O O Nd O O O P O Nd O O P O O O Nd P O O O O", "tags": "000001011011011100101010101100101100001101100101011011011110000110100100221222121111112221212121122121112212111222111122122112111222222112212211111111111111111111111111", "positions_angstrom": [[2.89, 8.423, 5.887], [7.888, 6.806, 6.235], [8.286, 2.009, 7.213], [9.665, 8.575, 5.739], [4.387, 8.602, 5.311], [9.467, 10.369, 12.134], [6.776, 9.222, 8.768], [4.244, 3.436, 9.854], [0.564, 4.236, 13.098], [8.072, 8.752, 7.904], [9.213, 10.126, 14.989], [10.416, 5.232, 10.597], [1.938, 3.24, 6.954], [7.264, 0.066, 9.503], [8.474, 6.216, 12.963], [8.964, 5.681, 10.041], [1.843, 8.073, 8.428], [3.144, 2.26, 6.474], [8.254, 7.543, 12.064], [1.388, 6.0, 6.429], [6.241, 2.126, 10.658], [4.971, 0.527, 5.722], [1.759, 8.857, 12.608], [1.742, 9.541, 5.53], [7.846, 4.789, 10.885], [8.966, 5.626, 8.423], [8.668, 7.208, 10.524], [7.651, 4.862, 12.519], [0.643, 9.047, 7.887], [0.4, 2.81, 6.65], [0.51, 1.389, 10.173], [2.182, 4.626, 6.191], [4.108, 8.161, 11.57], [2.629, 0.953, 13.288], [7.006, 9.18, 5.476], [5.868, 2.868, 6.166], [1.496, 6.551, 7.96], [10.315, 5.756, 6.131], [2.504, 7.866, 11.558], [6.091, 8.248, 9.842], [8.16, 8.385, 6.31], [6.84, 0.677, 10.938], [8.182, 0.754, 11.806], [10.125, 0.452, 6.259], [8.85, 5.644, 6.8], [2.144, 1.53, 10.093], [0.329, 9.528, 6.349], [2.019, 8.155, 10.015], [4.987, 1.571, 8.225], [10.452, 2.675, 10.995], [2.393, 6.369, 12.079], [9.874, 1.693, 7.231], [0.107, 0.079, 11.036], [5.725, 10.219, 11.592], [2.157, 7.042, 5.451], [6.686, 7.874, 12.278], [5.593, 8.618, 11.351], [2.202, 3.937, 11.166], [9.162, 8.823, 12.442], [5.635, 9.435, 7.641], [4.702, 1.822, 6.633], [6.578, 3.609, 8.527], [3.113, 8.473, 7.504], [0.602, 4.099, 11.525], [10.492, 9.212, 15.401], [1.97, 3.516, 8.539], [2.689, 3.064, 9.9], [10.328, 1.296, 8.716], [8.047, 4.34, 6.336], [5.542, 2.665, 9.314], [7.188, 3.207, 7.058], [5.518, 9.542, 6.028], [3.329, 2.458, 22.48], [10.328, 0.988, 23.873], [-0.042, 4.859, 20.144], [6.824, 2.458, 22.484], [5.073, 4.946, 24.249], [5.079, 7.387, 24.3], [4.91, 6.102, 20.016], [5.08, 10.195, 24.246], [8.507, 9.118, 20.594], [1.452, 0.811, 15.759], [7.286, 6.541, 19.278], [1.455, 7.69, 19.329], [1.09, 5.312, 18.214], [5.217, 7.684, 18.702], [10.325, 4.986, 22.292], [10.323, 7.709, 22.487], [10.334, 10.237, 22.288], [6.698, 1.255, 14.106], [1.581, 10.192, 24.243], [6.596, 3.134, 14.501], [3.326, 4.987, 22.294], [3.388, 4.842, 20.178], [10.326, 2.461, 22.486], [6.722, 4.829, 20.168], [7.813, 9.398, 14.934], [3.327, 7.707, 22.49], [8.574, 4.946, 24.248], [5.225, 8.964, 20.423], [6.831, 7.705, 22.481], [0.343, 10.505, 17.282], [1.683, 9.85, 14.296], [6.127, 4.794, 13.114], [1.581, 2.134, 24.296], [3.329, 0.988, 23.871], [6.078, 10.356, 15.296], [8.572, 7.39, 24.307], [0.915, 3.113, 16.947], [7.959, 3.109, 15.958], [8.569, 4.054, 20.667], [3.333, 10.232, 22.289], [6.827, 6.239, 23.876], [8.575, 3.576, 22.775], [3.242, 7.742, 18.55], [5.029, 8.52, 16.572], [4.806, 9.063, 14.241], [6.451, 0.908, 16.925], [6.826, 0.99, 23.875], [8.576, 8.826, 22.772], [1.448, 9.124, 20.622], [1.574, 4.942, 24.248], [8.58, 10.198, 24.24], [5.048, 3.701, 20.703], [7.924, 1.954, 17.702], [1.576, 8.823, 22.772], [9.67, 0.986, 18.629], [6.972, 9.03, 18.46], [1.822, 6.084, 20.485], [5.074, 2.139, 24.302], [5.076, 3.578, 22.774], [5.08, 8.824, 22.773], [1.57, 7.384, 24.302], [6.827, 10.235, 22.291], [10.322, 6.238, 23.878], [6.798, 10.178, 20.162], [1.88, 0.622, 18.42], [1.577, 3.576, 22.772], [3.324, 6.237, 23.879], [9.97, 6.738, 19.82], [8.574, 2.138, 24.302], [6.828, 4.983, 22.293], [8.658, 7.978, 18.995], [8.264, 3.589, 13.338], [6.468, 3.881, 18.238], [10.167, 3.039, 14.743], [4.177, 8.144, 15.314], [3.939, 4.081, 18.166], [2.64, 3.06, 14.728], [2.989, 2.1, 17.025], [-0.041, 8.674, 18.13], [10.176, 5.019, 16.058], [1.535, 3.451, 20.554], [0.189, 4.424, 17.338], [7.078, 1.467, 19.474], [0.733, 0.908, 20.388], [4.558, 2.705, 13.278], [5.194, 3.801, 16.04], [3.496, 1.942, 14.062], [9.214, 0.804, 16.137], [5.393, 5.984, 17.347], [9.93, 0.403, 13.645], [3.604, 5.041, 13.327], [5.278, 4.49, 17.415], [9.583, 3.982, 18.357], [2.727, 8.688, 15.526], [4.104, 6.695, 14.896], [4.192, 1.145, 15.227]]}, "notes_on_the_results": {"known_limit": "Where our DFT code holds a lanthanide's 4f shell in the core, it uses pslibrary's PAW files with an added f projector. That projector was set by agreement with VASP, so a repeat in VASP isn't wholly independent. "}, "run_times": ["melt and quench of 2 cells with the learned potential PET-MAD, 64 runs (168 atoms): 2,090 to 5,038 s each on 4 vCPUs (AMD EPYC, Intel Xeon).", "r²SCAN relaxation in our DFT code, 128 runs (168 atoms): 156 to 801 s each on 16 vCPUs (AMD EPYC, Intel Xeon).", "HSE06 single point in our DFT code, 4 runs (168 atoms): 459 to 855 s each on 16 vCPUs (AMD EPYC, Intel Xeon)."]}